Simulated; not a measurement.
{"formula": "MgZr2Ni2", "space_group": "P4/mbm", "property": "orbital make-up of the electronic states", "method": {"name": "r²SCAN, with Löwdin's projections of the states", "program": "our DFT code", "known_error": "In our tests on 61 crystals, our DFT code and VASP agreed within 0.05 eV on a centre and 1 point on a share nine times in ten, but another choice of orbitals often changes a share by 10 to 60% of itself, and typically moves a centre by 0.1 eV, or by 0.3 for an early metal's d and 0.7 for a metal's p."}, "notes": ["Our DFT code projects the states on free atoms' orbitals, made orthogonal by Löwdin's method, and our own script averages over energy, so counts and shares are approximate.", "A shell's centre is the mean energy of the middle 80% of its filled states, over all its element's atoms, and its marks are the means around their 10% and 90% points. Its count includes its share of the bonds, so a formally empty shell has one too.", "Energies are from the Fermi level, and states are counted down to −12 eV, or −17 for Zr 4d. A shell may have gaps between its marks, so its centre is a mean and needn't be a level. Weight in a distant band can pull a mark far out, and the centre too.", "Densities of states are of both spins, and are converged to about 5%, except beside narrow peaks and in dips. Those at the Fermi level are averaged over about 0.1 eV, so beside a steep edge they take in its tail.", "The rest of the states lies in shells that aren't named, such as most elements' outer s, or in no orbital, as between the atoms. Most metals' empty p shells aren't projected on, so their neighbours' counts and shares take in part of that weight."], "structure": {"cell": {"a": 7.287, "c": 3.218}, "sites": [["Mg", "2a", 0, 0, 0], ["Zr", "4h", 0.1669, 0.6669, 0.5], ["Ni", "4g", 0.3744, 0.8744, 0]], "relaxed_in": "r²SCAN", "starting_structure": "a calculated one from the Open Quantum Materials Database"}, "values": {"filled_shells": {"Zr 4d": {"electrons_per_atom": 3.3, "centre_eV": -2.06, "lower_mark_eV": -3.9, "upper_mark_eV": -0.3}, "Ni 3d": {"electrons_per_atom": 8.8, "centre_eV": -2.19, "lower_mark_eV": -3.2, "upper_mark_eV": -1.2}}, "states_at_the_fermi_level_per_eV_per_atom": 0.64, "mean_states_per_eV_per_atom_in_ranges_from_the_fermi_level": {"−1.5 to 0 eV": 0.83, "−0.3 to 0 eV": 0.87, "0 to 0.3 eV": 0.46, "0 to 1.5 eV": 0.67}, "shares_at_the_fermi_level_percent": {"Zr 4d": 59, "Ni 3d": 18, "the rest": 22}, "states_at_the_fermi_level_per_eV_per_atom_of_its_element": {"Zr 4d": 0.95, "Ni 3d": 0.3}}, "ground_state": {"method": "r²SCAN", "program": "our DFT code", "energy_above_hull_meV_per_atom": 0, "magnetic_order": "none"}, "notes_on_the_results": {"notes": ["Within 1.5 eV of the Fermi level the density of states, per eV and atom and averaged over about 0.1 eV, is highest (1.19) at +1.05 eV. It stays above half of that from +0.88 to +1.23 eV. Within 1.5 eV of the Fermi level it is lowest (0.35) at the upper end of that range."]}, "run_times": {"this_property": ["Our DFT code, r²SCAN single point with density of states (10 atoms, 275 k-points, 1,620-point k-mesh for the density of states): 16 s on 16 vCPUs (AMD EPYC)."]}}